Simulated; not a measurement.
{"formula": "YbP5", "space_group": "P2_1/m", "property": "orbital make-up of the electronic states", "method": {"name": "r²SCAN, with Löwdin's projections of the states", "program": "our DFT code", "known_error": "In our tests on 61 crystals, our DFT code and VASP agreed within 0.05 eV on a centre and 1 point on a share nine times in ten, but another choice of orbitals often changes a share by 10 to 60% of itself, and typically moves a centre by 0.1 eV, or by 0.3 for an early metal's d and 0.7 for a metal's p."}, "notes": ["Our DFT code projects the states on free atoms' orbitals, made orthogonal by Löwdin's method, and our own script averages over energy, so counts and shares are approximate.", "A shell's centre is the mean energy of the middle 80% of its filled states, over all its element's atoms, and its marks are the means around their 10% and 90% points. Its count includes its share of the bonds, so a formally empty shell has one too.", "Energies are from the Fermi level, and states are counted down to −12 eV, or −17 for Yb 5d and P 3p. A shell may have gaps between its marks, so its centre is a mean and needn't be a level. Weight in a distant band can pull a mark far out, and the centre too.", "Densities of states are of both spins, and are converged to about 5%, except beside narrow peaks and in dips. Those at the Fermi level are averaged over about 0.1 eV, so beside a steep edge they take in its tail.", "The rest of the states lies in shells that aren't named, such as most elements' outer s, or in no orbital, as between the atoms. Most metals' empty p shells aren't projected on, so their neighbours' counts and shares take in part of that weight.", "The d shell of Yb is wide enough to take in part of the neighbours' states, so its weight in the filled states and at the Fermi level can be too high.", "These states are calculated without spin–orbit coupling, which would split Yb 4f.", "The remaining notes are on the crystal's structure and ground state.", "r²SCAN binds trivalent Yb too weakly, by about 0.6 eV for each Yb atom beyond its usual error, and divalent YbCl₂ by 0.4, in our tests against measurement. It also puts Yb's filled 4f levels too high, which narrows the gap of a compound of divalent Yb or closes it.", "r²SCAN can give a metal moments that are too large, or that the real one lacks, and can choose the wrong order."], "caution": "The crystal's structure or ground state is in some doubt; see the notes after the results.", "structure": {"cell": {"a": 4.922, "b": 9.447, "c": 5.355, "beta": 103.96}, "sites": [["Yb", "2e", 0.0208, 0.25, 0.3636], ["P", "2e", 0.2751, 0.25, 0.9135], ["P", "4f", 0.2969, 0.5428, 0.4032], ["P", "4f", 0.3846, 0.5943, 0.0336]], "relaxed_in": "r²SCAN", "starting_structure": "a calculated one from the Materials Project"}, "values": {"filled_shells": {"Yb 5d": {"electrons_per_atom": 1.9, "centre_eV": null, "lower_mark_eV": null, "upper_mark_eV": -0.7}, "Yb 4f": {"electrons_per_atom": 13.5, "centre_eV": -0.99, "lower_mark_eV": -1.5, "upper_mark_eV": -0.5}, "P 3p": {"electrons_per_atom": 3.4, "centre_eV": -3.84, "lower_mark_eV": -9.6, "upper_mark_eV": -1.0}}, "states_at_the_fermi_level_per_eV_per_atom": 0.72, "mean_states_per_eV_per_atom_in_ranges_from_the_fermi_level": {"−1.5 to 0 eV": 1.82, "−0.3 to 0 eV": 0.66, "0 to 0.3 eV": 0.45, "0 to 1.5 eV": 0.15}, "shares_at_the_fermi_level_percent": {"Yb 4f": 67, "P 3p": 26, "Yb 5d": 4, "the rest": 3}, "states_at_the_fermi_level_per_eV_per_atom_of_its_element": {"Yb 5d": 0.18, "Yb 4f": 2.89, "P 3p": 0.22}}, "ground_state": {"method": "r²SCAN", "program": "our DFT code", "energy_above_hull_meV_per_atom": 13, "magnetic_order": "antiferromagnetic"}, "notes_on_the_results": {"notes": ["Part of Yb 5d lies far down, among the s bands, which pull its lower mark down to −13.2 eV, and can pull its centre too, which comes out at −4.29 eV, so neither is given as a value.", "Within 1.5 eV of the Fermi level the density of states, per eV and atom and averaged over about 0.1 eV, is highest (5.60) at −1.10 eV. It stays above half of that from −1.23 to −0.93 eV. Within 1.5 eV of the Fermi level it is lowest (0.006) at +0.70 eV.", "The remaining notes are on the crystal's structure and ground state.", "Another structure of this formula, one from the Materials Project in space group P2_1, lies 13 meV per atom below the crystal."]}, "run_times": {"this_property": ["Our DFT code, r²SCAN single point with density of states (24 atoms, 128 k-points, 686-point k-mesh for the density of states, spin-polarised): 2.9 min on 16 vCPUs (AMD EPYC)."]}}